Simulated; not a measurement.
{"material": "amorphous SiO₂/largely crystalline HfO₂ with an oxide layer of Mg, at 3.6×10¹⁴ cations/cm²", "family": "thinner and thicker dipole layers between amorphous silica and largely crystalline hafnia", "design": {"dopant": "Mg", "codopant": null, "share": 50, "cations": 4}, "added_cations_1e14_per_cm2": {"Mg": 3.63}, "method": "Learned potentials made this structure. NEP89 quenched the two films, and PET-MAD relaxed them, and then, with every mass set to 25 u, melted the middle of the stack at 5000 K, held it at 3200 K for 4.5 ps, cooled it to 1400 K in 9 ps and then to 100 K, and relaxed it. r²SCAN at 500 eV (PAW, Γ point, dipole correction) then relaxed it for up to 12 steps, towards 0.12 eV/Å. Atoms tagged 0 stayed where the potentials put them, and those tagged 2 moved as one body. The undoped stacks' and crystalline oxides' values were calculated beforehand in the DFT code, with the same PAW files. A threshold shift is the vacuum step of a blank, which is the same stack with a layer of HfO₂, less this stack's. The blank's layer has as many cations as this one. What HSE06 adds to the blank is taken from a blank with eight. No cell was tested for whether bonds still join the silica to the hafnia.", "check_against_measurements": "At this dose the method failed its check. With La, Al and Y, mean shifts from the blank were 0.165 V off, where predicting no shift gives 0.166, though the three came out in the measured order. From the stack with no layer, which wasn't the check's zero, they were 0.05 V off. The measured values were interpolated or scaled from other doses, and the other elements and quantities are unchecked at this one. Measured with Mg alone, in other stacks: −0.2 V (Ritzenthaler et al., ICICDT 2015) and −0.5 V (Sato et al., VLSI Symposium 2008), both at unknown doses.", "limits": "There is no silicon channel, gate metal or fixed charge, and the layer was put at the interface by hand. The potentials have no explicit long-range electrostatics. PET-MAD's energies favour large dipoles more than r²SCAN's do, so it probably exaggerates differences between layers. The slab's free faces can set its gap. The melt's height is fixed by an assumed volume for each oxide, which the added thickness mostly repeats.", "note": "This is one small glass. Its step scatters from glass to glass by 0.6 to 1.2 V, depending on the layer, so only the mean of many is a prediction. A state's shares are as the DFT code divides it among the atoms, and another division would give other shares.", "zero_of_the_shifts": "The blank only adds HfO₂ to HfO₂, which should shift nothing, yet its vacuum step lies 0.21 ± 0.05 V from that of the stack with no layer, for an unknown cause. So the zero of these shifts is unsure by about that much, and those from the blank were mostly more negative than the measured ones.", "threshold_shift_of_all_cells_V": {"mean": -0.235, "standard_error": 0.078, "cells": 127, "mean_from_the_stack_with_no_layer": -0.021}, "r2SCAN": {"vacuum_step_hafnia_less_silica_eV": -0.736, "slab_gap_eV": 3.623, "highest_filled_state_shares": {"Si": 0.03, "O": 0.94, "Hf": 0.01, "Mg": 0.01}, "lowest_empty_state_shares": {"Si": 0.4, "O": 0.56, "Hf": 0.0, "Mg": 0.04}, "threshold_shift_V": -0.331, "largest_force_left_eV_per_angstrom": 0.115, "dopants": {"Mg": {"effective_coordination_number": 3.77, "oxygen_bond_angstrom": 1.97, "share_of_its_oxygens_on_Si": 0.93, "share_of_its_oxygens_on_Hf": 0.27}}, "Si_O_Si_bridges": 39, "oxygens_on_one_Si": 17, "O_O_bonds": 0}, "structure_from_the_learned_potentials": {"cell_angstrom": [10.5, 10.5, 27.0], "elements": "Si Si Si O O Si O Si O O O O O Si O Si O Si O O O Si O O Si O O O O O Si Si Si O Si Si O Si O O O O Si O Si O O O O O Si Si O O O Si Si O O O Si O O Si O O O O O O O O Hf O O O Hf O O O O O O O O O O O Hf Hf O O O O Hf O Hf Hf Hf Hf Hf O O O O Hf O Hf O Hf Hf O O O O Hf O O Hf O Hf Hf Hf O O Hf Hf O Hf Hf O O O O Hf O O O O O O O O O Mg Mg Mg Mg O O O O", "tags": "10000010011110101010001000001111110011000001101000111111111011110110100012221221221222211111122111212121121212221121112221122111221221211122122111111111", "positions_angstrom": [[3.766, 7.817, 11.18], [4.351, 6.326, 8.669], [2.448, 8.462, 7.82], [2.838, 4.144, 5.98], [7.627, 9.33, 5.122], [5.653, 1.527, 7.569], [5.127, 0.76, 8.887], [7.677, 0.293, 5.817], [6.146, 0.677, 6.25], [6.247, 6.654, 14.224], [8.607, 8.51, 14.68], [4.481, 9.174, 10.488], [0.806, 7.902, 14.319], [7.079, 5.138, 5.922], [7.675, 9.958, 11.038], [1.261, 4.443, 6.23], [5.03, 7.317, 12.129], [0.442, 7.311, 6.171], [2.876, 9.977, 16.404], [1.574, 8.473, 6.437], [0.241, 3.421, 5.429], [9.214, 2.897, 5.745], [9.157, 4.838, 11.81], [8.537, 1.519, 5.086], [8.112, 7.9, 5.752], [5.745, 7.101, 8.511], [7.882, 7.853, 7.373], [10.353, 6.924, 7.622], [0.769, 3.417, 10.277], [10.22, 0.391, 11.52], [0.081, 7.584, 9.137], [9.102, 10.176, 10.461], [7.913, 5.864, 11.432], [0.315, 6.118, 9.917], [7.291, 6.694, 8.362], [4.309, 4.074, 6.658], [8.905, 0.584, 13.836], [7.94, 9.947, 14.46], [3.362, 9.729, 8.168], [4.557, 2.524, 6.971], [8.149, 4.062, 5.361], [8.451, 0.153, 7.234], [8.473, 1.536, 8.103], [9.626, 8.731, 9.779], [3.889, 10.423, 9.544], [7.405, 5.312, 7.514], [1.479, 8.355, 9.101], [3.285, 7.091, 7.734], [7.002, 2.208, 8.173], [9.685, 7.836, 5.318], [1.067, 6.415, 14.719], [9.895, 4.303, 13.201], [7.929, 6.288, 9.807], [2.428, 8.168, 11.891], [10.221, 2.7, 13.022], [10.308, 1.035, 13.098], [5.052, 9.842, 14.534], [9.257, 1.002, 9.429], [4.355, 4.976, 13.744], [4.376, 4.826, 8.093], [5.477, 5.953, 13.053], [8.087, 7.229, 12.242], [6.483, 9.735, 13.661], [0.67, 4.66, 9.387], [0.984, 4.418, 7.85], [2.759, 0.793, 10.218], [3.896, 8.737, 14.307], [9.368, 2.627, 7.343], [7.663, 0.01, 15.961], [7.318, 6.586, 5.188], [1.026, 5.926, 5.592], [5.529, 4.662, 5.733], [1.374, 9.967, 17.773], [3.813, 6.404, 20.092], [6.3, 1.157, 21.851], [3.813, 9.903, 20.093], [6.479, 2.974, 17.782], [6.342, 6.404, 19.894], [1.095, 6.4, 19.915], [5.3, 4.652, 18.345], [6.299, 4.655, 21.848], [3.501, 1.15, 21.912], [5.147, 1.122, 18.026], [8.74, 8.151, 21.914], [1.055, 4.65, 21.871], [6.3, 8.16, 21.844], [9.07, 2.897, 20.099], [6.481, 5.198, 11.924], [6.533, 9.958, 17.78], [3.876, 8.057, 16.4], [5.174, 8.179, 18.209], [10.437, 4.687, 18.225], [4.905, 6.266, 16.45], [6.342, 9.91, 19.89], [2.352, 6.401, 21.494], [2.613, 2.96, 15.918], [1.362, 6.282, 17.856], [9.06, 4.541, 16.514], [10.187, 1.148, 20.394], [9.156, 1.273, 16.765], [7.593, 9.902, 21.479], [2.434, 7.993, 17.811], [1.097, 9.902, 19.913], [7.906, 2.862, 16.288], [0.75, 5.184, 13.666], [2.352, 2.899, 21.494], [7.712, 4.65, 18.024], [10.184, 4.648, 20.397], [5.468, 9.392, 16.074], [7.593, 6.401, 21.481], [2.352, 9.901, 21.495], [9.069, 9.899, 20.097], [10.483, 8.034, 18.252], [2.407, 1.3, 17.956], [6.344, 2.9, 19.891], [1.361, 3.007, 17.723], [5.14, 3.1, 16.235], [7.757, 8.351, 17.837], [7.592, 2.898, 21.48], [3.5, 8.151, 21.91], [4.931, 4.653, 20.375], [3.896, 4.615, 15.679], [6.46, 6.336, 17.784], [1.097, 2.895, 19.912], [3.815, 2.902, 20.095], [9.293, 8.087, 16.61], [3.803, 1.404, 16.385], [2.539, 4.714, 17.716], [4.93, 8.155, 20.373], [4.932, 1.153, 20.374], [0.075, 6.247, 16.122], [1.056, 8.152, 21.871], [8.739, 4.648, 21.912], [8.044, 6.399, 16.317], [10.186, 8.151, 20.396], [7.72, 1.137, 18.179], [10.465, 1.196, 18.31], [10.282, 9.954, 16.482], [1.056, 1.152, 21.871], [8.742, 1.147, 21.913], [10.409, 2.898, 16.32], [9.07, 6.4, 20.102], [3.499, 4.652, 21.909], [4.54, 0.842, 14.583], [6.662, 8.612, 11.93], [2.0, 9.183, 13.483], [1.057, 1.516, 10.425], [8.087, 6.656, 14.204], [3.729, 6.507, 10.147], [1.144, 0.451, 13.664], [8.878, 4.744, 14.394], [2.499, 6.295, 15.547]]}, "structure_after_r2SCAN": {"cell_angstrom": [10.5, 10.5, 27.0], "elements": "Si Si Si O O Si O Si O O O O O Si O Si O Si O O O Si O O Si O O O O O Si Si Si O Si Si O Si O O O O Si O Si O O O O O Si Si O O O Si Si O O O Si O O Si O O O O O O O O Hf O O O Hf O O O O O O O O O O O Hf Hf O O O O Hf O Hf Hf Hf Hf Hf O O O O Hf O Hf O Hf Hf O O O O Hf O O Hf O Hf Hf Hf O O Hf Hf O Hf Hf O O O O Hf O O O O O O O O O Mg Mg Mg Mg O O O O", "tags": "10000010011110101010001000001111110011000001101000111111111011110110100012221221221222211111122111212121121212221121112221122111221221211122122111111111", "positions_angstrom": [[3.81, 7.809, 11.166], [4.351, 6.326, 8.669], [2.448, 8.462, 7.82], [2.838, 4.144, 5.98], [7.627, 9.33, 5.122], [5.653, 1.527, 7.569], [5.17, 0.72, 8.869], [7.677, 0.293, 5.817], [6.146, 0.677, 6.25], [6.31, 6.687, 14.185], [8.621, 8.641, 14.589], [4.571, 9.117, 10.438], [0.814, 8.025, 14.206], [7.079, 5.138, 5.922], [7.757, 9.981, 11.123], [1.261, 4.443, 6.23], [5.066, 7.322, 12.113], [0.442, 7.311, 6.171], [2.864, 10.118, 16.283], [1.574, 8.473, 6.437], [0.241, 3.421, 5.429], [9.214, 2.897, 5.745], [9.2, 4.866, 11.747], [8.537, 1.519, 5.086], [8.112, 7.9, 5.752], [5.745, 7.101, 8.511], [7.882, 7.853, 7.373], [10.353, 6.924, 7.622], [0.973, 3.474, 10.311], [10.282, 0.468, 11.493], [0.08, 7.598, 9.135], [9.147, 10.222, 10.466], [7.944, 5.882, 11.404], [0.335, 6.132, 9.908], [7.291, 6.694, 8.362], [4.309, 4.074, 6.658], [8.957, 0.714, 13.803], [7.956, 10.078, 14.38], [3.362, 9.729, 8.168], [4.557, 2.524, 6.971], [8.149, 4.062, 5.361], [8.451, 0.153, 7.234], [8.473, 1.536, 8.103], [9.649, 8.769, 9.772], [3.957, 10.376, 9.54], [7.405, 5.312, 7.514], [1.487, 8.35, 9.097], [3.285, 7.091, 7.734], [7.002, 2.208, 8.173], [9.685, 7.836, 5.318], [1.105, 6.546, 14.623], [9.952, 4.398, 13.145], [7.958, 6.315, 9.789], [2.469, 8.207, 11.84], [10.288, 2.796, 12.972], [10.349, 1.139, 13.058], [5.061, 10.003, 14.433], [9.203, 1.022, 9.437], [4.383, 5.034, 13.728], [4.376, 4.826, 8.093], [5.524, 5.973, 13.036], [8.128, 7.252, 12.2], [6.5, 9.862, 13.594], [0.752, 4.684, 9.398], [0.984, 4.418, 7.85], [2.901, 0.75, 10.31], [3.934, 8.869, 14.21], [9.368, 2.627, 7.343], [7.678, 0.144, 15.877], [7.318, 6.586, 5.188], [1.026, 5.926, 5.592], [5.529, 4.662, 5.733], [1.4, 10.11, 17.674], [3.856, 6.552, 19.991], [6.344, 1.305, 21.75], [3.857, 10.051, 19.993], [6.518, 3.106, 17.684], [6.386, 6.552, 19.794], [1.139, 6.548, 19.814], [5.315, 4.794, 18.223], [6.343, 4.803, 21.748], [3.544, 1.298, 21.811], [5.184, 1.258, 17.936], [8.784, 8.299, 21.814], [1.098, 4.798, 21.771], [6.344, 8.308, 21.744], [9.113, 3.045, 19.999], [6.519, 5.217, 11.9], [6.563, 10.105, 17.686], [3.91, 8.209, 16.314], [5.21, 8.341, 18.106], [10.477, 4.832, 18.127], [4.94, 6.434, 16.371], [6.386, 10.059, 19.79], [2.395, 6.549, 21.394], [2.647, 3.088, 15.853], [1.398, 6.432, 17.761], [9.102, 4.672, 16.449], [10.231, 1.296, 20.294], [9.186, 1.409, 16.671], [7.636, 10.05, 21.378], [2.468, 8.141, 17.718], [1.14, 10.05, 19.813], [7.945, 3.002, 16.204], [0.796, 5.3, 13.582], [2.395, 3.047, 21.394], [7.74, 4.79, 17.939], [10.228, 4.796, 20.296], [5.454, 9.596, 15.992], [7.636, 6.549, 21.381], [2.395, 10.049, 21.394], [9.113, 10.047, 19.997], [10.515, 8.17, 18.148], [2.458, 1.432, 17.873], [6.388, 3.048, 19.791], [1.4, 3.135, 17.627], [5.177, 3.21, 16.148], [7.792, 8.5, 17.733], [7.636, 3.046, 21.38], [3.544, 8.299, 21.81], [4.975, 4.801, 20.275], [3.934, 4.744, 15.683], [6.501, 6.48, 17.686], [1.14, 3.043, 19.812], [3.859, 3.05, 19.995], [9.326, 8.226, 16.521], [3.836, 1.531, 16.294], [2.571, 4.864, 17.612], [4.974, 8.303, 20.272], [4.976, 1.301, 20.274], [0.117, 6.38, 16.023], [1.099, 8.3, 21.771], [8.782, 4.796, 21.812], [8.095, 6.533, 16.241], [10.229, 8.299, 20.296], [7.766, 1.278, 18.091], [10.513, 1.342, 18.202], [10.305, 10.092, 16.383], [1.1, 1.3, 21.771], [8.786, 1.295, 21.813], [10.449, 3.029, 16.227], [9.114, 6.548, 20.002], [3.542, 4.8, 21.809], [4.534, 0.995, 14.452], [6.689, 8.626, 11.911], [2.038, 9.282, 13.39], [1.304, 1.605, 10.664], [8.145, 6.757, 14.15], [3.742, 6.49, 10.15], [1.224, 0.582, 13.565], [8.936, 4.85, 14.33], [2.537, 6.446, 15.45]]}, "run_times": ["melt and quench of 2 cells with the learned potential PET-MAD, 64 runs (152 atoms): 2,771 to 5,399 s each on 4 vCPUs (AMD EPYC, Intel Xeon).", "r²SCAN relaxation, 128 runs (152 atoms): 72 to 537 s each on 16 vCPUs (AMD EPYC, Intel Xeon).", "HSE06 single point, 4 runs (152 atoms): 340 to 747 s each on 16 vCPUs (AMD EPYC, Intel Xeon)."]}